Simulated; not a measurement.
{"formula": "Hf2TaRh", "space_group": "P4/mmm", "property": "Bader charges", "method": {"name": "r²SCAN, with Bader's analysis of the density", "program": "our DFT code", "known_error": "In our tests on over 100 crystals, our DFT code's and VASP's mean charges of an element differed by 0.01 e in the median, and by about 0.3 e at most, in perchlorates, where our DFT code's match a calculation with all the electrons."}, "notes": ["A Bader charge is not an oxidation state: in a salt it's usually smaller, and in an alloy it also counts how the atoms share the space.", "Our own script averages the atoms' charges, and gives any maximum of the density on a bond between two like atoms of a non-metal or metalloid to those atoms.", "Electrons between the atoms, as in an electride, count as an atom's unless the density has a maximum there.", "The values leave out spin–orbit coupling."], "structure": {"cell": {"a": 3.254, "c": 6.97}, "sites": [["Hf", "2g", 0, 0, 0.2659], ["Ta", "1c", 0.5, 0.5, 0], ["Rh", "1d", 0.5, 0.5, 0.5]], "relaxed_in": "r²SCAN", "starting_structure": "a calculated one from the Alexandria database"}, "values": {"mean_charges_e": {"Hf": 1.18, "Ta": -0.75, "Rh": -1.6}, "mean_basin_volumes_Å3": {"Hf": 14.8, "Ta": 22.6, "Rh": 21.6}}, "ground_state": {"method": "r²SCAN", "program": "our DFT code", "energy_above_hull_meV_per_atom": 32, "magnetic_order": "none"}, "run_times": {"this_property": ["Our DFT code, r²SCAN single point with Bader charges (4 atoms, 2,800 k-points): 14 s on 4 vCPUs (AMD EPYC)."]}}